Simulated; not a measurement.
{"formula": "Sc2N", "space_group": "R-3m", "property": "relaxed structure and formation energy", "method": {"name": "r²SCAN", "program": "dft", "known_error": "On compounds other than oxides and halides in our tests, it missed measured formation enthalpies by 0.06 eV per atom and volumes by 1.6% on average. Its competing phases and elements may have used any of our builds. Put on one zero, their energies agreed within 0.13 meV per atom in nine of ten, but about one magnetic run in fifty ended in another state."}, "notes": ["A learned potential took the relaxation's first steps, and DFT finished it. No distortion of lower symmetry was looked for, except any that an order of spins or orbitals brings, so the crystal may be unstable against one.", "The hull is built from a list of measured and predicted phases of these elements, in the same method. Most of those were relaxed by a learned potential and then loosely by DFT, which in a few left the potential's cell as it was.", "In our tests the cohesive energies of 22 transition metals missed by 0.4 eV per atom on average, and a compound carries its elements' errors in proportion.", "The states at the Fermi level are averaged over about 0.1 eV.", "A label such as Sc1 counts that element's sites, in the structure's order.", "The formation energy is relative to hcp Sc (ferromagnetic in r²SCAN, unlike the real metal; the moments lower that metal by about 40 meV per Sc atom) and N₂ molecules."], "caution": "Some of these results are doubtful; see the notes after them.", "values": {"formation_energy_eV_per_atom": -1.415, "energy_above_hull_meV_per_atom": 53, "cohesive_energy_eV_per_atom": 5.7, "band_gap_eV": 0.0, "states_at_fermi_level_per_eV_per_atom": 0.47, "unenhanced_sommerfeld_coefficient_mJ_per_K2_per_mol_of_atoms": 1.1, "density_g_per_cm3": 3.57, "volume_Å3_per_atom": 16.09, "magnetic_order": "ferrimagnetic", "kind_of_order_is_decided_in_this_method": false, "net_moment_μB_per_formula_unit": 0.11, "dimensions_of_bonding": 3, "is_polar": false, "nearest_neighbours_Å": {"Sc–N": 2.22}, "neighbours": {"Sc1": "3 N at 2.23 Å and 12 Sc (3 at 3.07, 6 at 3.22 and 3 at 3.48 Å)", "Sc2": "3 N at 2.22 Å and 12 Sc (3 at 3.06, 6 at 3.22 and 3 at 3.48 Å)", "N1": "6 Sc at 2.22 Å [NSc₆ octahedron]", "N2": "6 Sc at 2.23 Å [NSc₆ octahedron]"}, "lowest_mixture_of_other_formulas": [{"formula": "Sc6N5", "space_group": "C2/m", "share_of_atoms": 0.733, "formation_energy_eV_per_atom": -2.002, "structure_is_from": "Alexandria"}, {"formula": "Sc", "share_of_atoms": 0.267}], "energy_above_that_mixture_meV_per_atom": 53}, "structure": {"cell": {"a": 3.22, "c": 32.254}, "sites": [["Sc", "6c", 0, 0, 0.1287], ["Sc", "6c", 0, 0, 0.2956], ["N", "3a", 0, 0, 0], ["N", "3b", 0, 0, 0.5]], "relaxed_in": "r²SCAN", "before_relaxation": {"source": "a calculated one from the Alexandria database", "space_group": "R-3m", "cell": {"a": 3.232, "c": 32.284}, "sites": [["Sc", "6c", 0, 0, 0.1287], ["Sc", "6c", 0, 0, 0.2955], ["N", "3a", 0, 0, 0], ["N", "3b", 0, 0, 0.5]]}}, "notes_on_the_results": {"notes": ["Another order lies about as low in the rougher runs, and the net moment is small, so the kind of order isn't decided.", "Through its 3 N, each Sc shares edges with 3 Sc, and corners with 9 Sc (Sc–N–Sc 93 to 180°).", "Another structure of this formula, one from OQMD in space group R-3m too, lies 4 meV per atom below the crystal, which counts as a tie, and has nearly the same volume.", "DFT often gives a metal weak moments that the real one lacks, so this one's may not be real."]}, "run_times": {"relaxation_and_ground_state": ["The learned potential PET-MAD, first guess at the structure, which DFT may not use (6 atoms): 15 s on 4 vCPUs (Intel Xeon).", "r²SCAN single point, 8 runs: from 8 s (6 atoms, 98 k-points, spin-polarised) to 24 s (6 atoms, 1,024 k-points, spin-polarised) on 4 vCPUs, summing to 1.9 min.", "r²SCAN single point, 6 runs (spin-polarised): from 6 s (12 atoms, 216 k-points, light settings) to 17 s (24 atoms, 108 k-points, light settings) on 16 vCPUs (AMD EPYC), summing to 66 s.", "r²SCAN relaxation, 2 runs (spin-polarised): 5 s (6 atoms, 432 k-points, 5 steps) and 10 s (12 atoms, 256 k-points, 6 steps) on 16 vCPUs (AMD EPYC).", "r²SCAN single point with band energies (6 atoms, 1,024 k-points, bands at 208 k-points, spin-polarised): 11 s on 16 vCPUs (AMD EPYC).", "Together these used 33 vCPU-minutes."]}}